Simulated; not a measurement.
{"material": "amorphous Ge₄₀S₃₃Te₂₇", "nominal_atomic_percent": {"Ge": 40.0, "S": 33.0, "Te": 27.0}, "how_its_cells_were_made": "A learned potential (a NEP) cooled 6 melts of about 100 atoms (starting temperature 1200 K) at 0.7 K/ps, under 0.3 GPa, and another, PET-MAD, annealed them. VASP, in r²SCAN+rVV10 without spin, then relaxed each glass's atoms and volume at 0 K. The melts were cooled under a load, which was chosen to bring six trial glasses near their measured densities. So fast a quench leaves more disorder than a real glass has, and the composition may really crystallise or unmix.", "cell": "Number 5 of 6. One cell's values scatter about the glass's.", "atoms_in_the_cell": {"Ge": 40, "S": 33, "Te": 27}, "structure": {"method": "A learned potential's quench, last relaxed in r²SCAN+rVV10 by our DFT code.", "cubic_cell_side_angstrom": 14.218, "positions_angstrom": {"Ge": [[3.73, 4.43, 8.91], [7.55, 4.14, 6.04], [3.73, 11.5, 13.64], [0.22, 13.64, 12.4], [3.6, 8.59, 6.41], [9.64, 2.35, 8.83], [3.8, 14.21, 6.06], [7.53, 5.03, 11.86], [4.08, 4.73, 13.38], [10.82, 13.24, 9.11], [10.79, 4.6, 11.26], [5.45, 1.34, 0.59], [7.05, 13.83, 8.74], [3.07, 8.97, 1.39], [12.6, 12.82, 7.21], [1.43, 7.2, 6.36], [2.77, 8.13, 13.28], [10.43, 12.65, 2.35], [1.74, 10.97, 2.05], [7.03, 12.39, 1.24], [12.25, 4.77, 3.2], [8.9, 5.76, 3.71], [13.97, 4.99, 9.38], [4.07, 10.39, 4.74], [2.66, 2.65, 7.45], [12.08, 2.22, 8.16], [11.66, 1.48, 3.03], [8.38, 12.0, 11.93], [12.56, 9.75, 5.14], [2.27, 12.31, 11.7], [12.96, 9.4, 2.66], [2.33, 0.12, 8.03], [8.49, 1.46, 1.63], [0.45, 6.28, 2.64], [9.54, 9.22, 3.49], [13.12, 1.96, 10.3], [13.02, 0.72, 0.47], [3.7, 2.94, 4.3], [6.35, 8.09, 12.45], [8.45, 10.87, 8.7]], "S": [[0.5, 1.41, 13.44], [6.82, 11.64, 10.08], [12.27, 11.97, 5.07], [9.6, 5.2, 12.99], [11.72, 3.12, 4.53], [7.46, 7.23, 10.78], [10.5, 5.61, 2.15], [13.66, 14.06, 10.29], [11.57, 2.55, 11.8], [1.95, 11.03, 4.29], [13.79, 11.26, 1.77], [13.9, 4.38, 1.74], [0.73, 3.25, 10.39], [13.54, 0.37, 2.61], [4.74, 2.08, 6.5], [10.05, 0.24, 3.84], [7.16, 2.48, 14.04], [9.35, 4.5, 9.47], [2.2, 5.94, 13.18], [14.04, 7.94, 1.32], [7.92, 7.71, 3.21], [12.5, 13.13, 13.49], [11.31, 2.15, 0.9], [2.56, 12.74, 0.99], [10.91, 9.26, 1.74], [12.68, 4.34, 7.63], [10.58, 8.68, 5.39], [12.8, 0.83, 6.56], [8.99, 12.71, 7.52], [9.33, 5.55, 5.9], [4.29, 8.66, 11.72], [9.01, 13.53, 0.54], [13.3, 6.35, 4.42]], "Te": [[6.18, 6.13, 0.01], [6.19, 0.36, 2.89], [4.41, 3.31, 11.18], [5.99, 5.66, 7.87], [0.6, 9.36, 12.61], [7.54, 8.98, 7.15], [1.0, 12.2, 7.43], [7.78, 9.9, 13.61], [3.67, 14.06, 10.22], [8.59, 0.82, 10.67], [10.52, 10.76, 10.27], [8.38, 1.77, 6.63], [7.03, 3.98, 3.46], [2.54, 0.51, 3.91], [5.53, 13.48, 13.11], [5.13, 8.93, 8.52], [13.68, 8.92, 7.31], [3.37, 2.9, 0.91], [1.95, 6.49, 9.03], [5.29, 9.81, 2.47], [2.99, 6.74, 2.85], [5.46, 12.22, 6.08], [4.87, 6.45, 5.44], [8.4, 11.5, 3.8], [1.43, 3.9, 5.6], [12.6, 6.41, 11.04], [1.09, 10.59, 10.11]]}}, "density": {"method": "The volume that VASP's r²SCAN+rVV10 gave after the learned potential's quench.", "known_error": "It was about 4% under the measured density in 32 chalcogenide glasses and films.", "g_per_cm3": 4.28}, "thermal_conductivity": {"method": "Calculated by the harmonic theory of Allen and Feldman, in r²SCAN+rVV10 without spin, by our plane-wave PAW DFT code. That relaxed the cell's atoms again at its volume, to 0.003 eV/Å, and found its force constants by perturbation theory, at 300 eV and Γ. They were interpolated to 4×4×4 wavevectors. The long-ranged forces of the Born charges are left out in this cell, where the filled and empty levels at that k-point, which may be a defect's, lie within 0.5 eV, and the levels there are smeared by 0.05 eV. A mode's diffusivity sums its couplings to the others by the heat flux, and we gave that sum's delta function a Gaussian's standard deviation of 0.46 meV, which is four spacings of the lower half of the modes. The modes have Bose–Einstein statistics, and the structure is frozen at every temperature. Anharmonicity, the long free paths of sound waves, any electrons' heat and a film's interfaces are left out.", "known_error": "It usually reads low, and it failed its check on changes. For about 35 chalcogenide glasses and films at room temperature, it gave a median of about 0.75 of the measured value, and 0.6 to 1.15 for eight in ten. Most bulk selenides read about 0.7, as did Ge₂Sb₂Te₅, the best-measured film, while one laboratory's films and two Te-rich glasses mostly read high. It followed the changes among bulk Ge–Ga–Se glasses, but among like tellurides it did worse than assuming none. Other temperatures are unchecked, and many such glasses soften or crystallise below 600 K.", "at_300_k_w_per_m_k": 0.162, "along_x_y_and_z_at_300_k_w_per_m_k": [0.157, 0.187, 0.141], "by_temperature_w_per_m_k": {"100 K": 0.145, "150 K": 0.154, "200 K": 0.158, "250 K": 0.161, "300 K": 0.162, "400 K": 0.163, "500 K": 0.164, "600 K": 0.164}}, "run_times": ["r²SCAN+rVV10 relaxation, perturbation theory and Allen–Feldman sums in our DFT code (100 atoms): 799 s on 16 vCPUs (AMD EPYC)."]}